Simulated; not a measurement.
{"film": "amorphous In–Ga–Zn oxide (In:Ga:Zn = 2:3:1)", "defect": "one H in an oxygen vacancy", "method": "Plane-wave PAW DFT in VASP 6.6.1, with the potentials In_d, Ga_d_GW, Zn, O and H, at 450 eV, in a periodic amorphous cell of about 72 metal atoms, made self-consistent at the one k-point (¼, ¼, ¼). Each run begins with a rough one in PBEsol, which in a charged cell gives a BRMIX warning, as it starts from neutral atoms. Every run is a single point at a structure that r²SCAN relaxed in our DFT code, in a cell that a learned potential had quenched. A defect's structure is a minimum from a search about one site. It needn't be the lowest there, nor its charge the stable one. The cell has one defect for about 100 O, and a uniform background cancels any charge. Its O are matched to the perfect film's by the least movement, which also names any vacant site, and a distance from the defect is from the nearest of that site and its H. r²SCAN and LAK are meta-GGAs, and HSE06 is a screened hybrid. A quadrupole coupling, as NMR sees it, is C_Q = eQV_zz/h, where V_zz is the largest principal value in size of the electric field gradient at the nucleus, with the atoms at rest and no spin. η is that tensor's asymmetry, from 0 to 1, and near 1 the sign of C_Q means little. Q is 2.85783 for ²H, −25.58 for ¹⁷O, 772 for ¹¹⁵In, 107 for ⁷¹Ga and 122 for ⁶⁷Zn, in mb (Pyykkö, Mol. Phys. 116, 1328, 2018), the last good to 8%. The cores are frozen, so their polarisation is left out. The atoms described are any H, any hydroxyl's O, the nearest metal to any H on metal and, where electrons are trapped, the nearby metal or pair of metals whose spheres gain most s electrons in r²SCAN. Beside an H, those must also match the metals that hold the electrons in our DFT code. If that leaves no O or no metal, the most changed one is added, which is that within 4 Å whose 1s level the defect moves most, up or down. In, Ga and Zn count as bonded to O within 2.65, 2.35 and 2.5 Å, and to H within 2.45, 2.2 and 2.25, and H to O within 1.3.", "film's_making": "The film is modelled by 8 cubic, periodic and stoichiometric cells of 174 atoms, with no surface and no hydrogen of their own. A learned potential cooled each from a melt, at 10 K/ps from 1,900 to 700 K, at no pressure. r²SCAN relaxed the cells to zero pressure, though a cube keeps a shear stress of about 1 GPa, and aged them: it put a vacancy (neutral, and +2) or a proton at each O, or a hydride beside each metal atom, relaxed, undid that and relaxed again, and kept any form that was over 0.04 eV lower with no O–O or metal–metal bond. A wider search can still find lower ones. A sputtered or ALD film isn't made so, and its structure may differ.", "known_errors": "Against PySCF's r²SCAN with all electrons in 11 small molecules, the gradients at In, Ga and Zn were on average 10 to 12% too small with the usual potentials, and 2 to 4% with semicore ones, which free the next s and p shells. With either they were about 4% too small at O, and 3% too large at H. In four cells of amorphous InGaZnO₄, semicore potentials raised In's by 10%, Ga's by 9% and Zn's by 4%. No value here is corrected for that. In five defects' cells with the usual potentials, a cutoff of 600 eV or four k-points moved an element's in r²SCAN by under 1% on average. No larger cell was tried, and no second code has repeated a film.", "lab_check": "Against seven measured couplings of Zn, Ga and O in crystalline oxides and hydroxides, r²SCAN's median miss was 20%, which misses our bar of 15%, LAK's 20% and HSE06's 18%. r²SCAN's were 20 to 26% too small at three Ga, 43% at the one Zn, and up to 17% too large at three O. With semicore potentials, which we tried afterwards, its median miss was 18%. We found none at In or H, or in a film.", "series": "Quadrupole couplings: single H atoms in oxygen vacancies in amorphous In–Ga–Zn oxide (In:Ga:Zn = 2:3:1)", "cell": {"name": "cell 7, site 93, from a later search", "atoms_with_no_defect": "In24 Ga36 Zn12 O102", "side_Å": 12.98, "film's_density_g/cm³": 5.81}, "charge": "−1", "hydrogen_is": "H on metal", "metals_about_the_vacant_site_in_the_perfect_film": "In3", "atoms_within_4_Å_of_the_defect_or_described_below,_by_their_numbers_in_this_cell,_xyz_in_Å": "the vacant site: 1.29 -1.38 1.78; H 173: 0.00 0.00 0.00; In 10: 2.45 -0.49 1.65; In 3: -0.86 -1.19 1.00; Ga 56: -0.06 1.72 0.90; In 0: 1.83 -3.02 0.71; O 81: 1.90 0.09 -1.39; O 118: -1.13 0.76 2.00; O 116: -0.15 2.27 -0.93; O 146: -0.96 -2.39 2.68; O 141: 1.84 1.55 1.23; O 128: -0.02 -2.77 -0.32; O 78: -1.07 -0.18 -2.59; Ga 41: 0.79 -0.50 -2.72; O 165: 3.34 -0.26 3.51; O 166: 1.44 -3.01 4.34; Ga 58: 0.06 -3.76 3.32; O 142: 4.05 -0.97 0.34; O 150: 0.82 -4.55 1.84; Zn 69: 2.41 -1.35 4.81; O 72: -2.97 1.23 -0.44; In 9: 2.04 2.21 -1.27; O 156: -2.74 -1.77 0.23; O 102: 3.75 -3.63 1.60; In 13: -1.95 1.84 -2.16; O 101: -0.44 3.49 1.38; O 169: -0.48 0.37 4.76; Ga 37: -0.03 -3.30 -2.05; Ga 42: -3.86 -0.37 -0.27", "about_this_form": ["Its H is bonded as at charge +1, and metals nearby trap the two further electrons. Except in Ga-rich films with no In, such forms nearly always lie over their site's form at +1 in HSE06, even with the Fermi level at the conduction edge."], "nuclei": [{"nucleus": "²H of atom 173", "is": "an H on metal", "neighbours_(and_how_many_O_each_metal_has)": "In at 1.78 Å (4 O), Ga at 1.94 Å (4 O); nearest O at 2.36 and 2.42 Å", "C_Q_MHz": {"r²SCAN": 0.047, "LAK": 0.049, "HSE06": 0.048}, "η": {"r²SCAN": 0.59, "LAK": 0.57, "HSE06": 0.61}}, {"nucleus": "¹⁷O of atom 118", "is": "the most changed O within 4 Å", "neighbours_(and_how_many_O_each_metal_has)": "Ga at 1.82 Å (4 O), In at 2.06 Å (6 O), In at 2.20 Å (4 O)", "from_the_defect_Å": 2.41, "in_the_perfect_film": "Ga at 1.79 Å (4 O), In at 2.11 Å (5 O), In at 2.19 Å (6 O)", "moved_from_there_Å": 0.25, "in_the_perfect_film_in_r²SCAN": {"C_Q_MHz": 6.21, "η": 0.06}, "C_Q_MHz": {"r²SCAN": 4.45, "LAK": 4.06, "HSE06": 4.69}, "η": {"r²SCAN": 0.53, "LAK": 0.56, "HSE06": 0.52}}, {"nucleus": "¹¹⁵In of atom 3", "is": "the nearest metal to an H on metal", "neighbours": "O at 2.07, 2.12, 2.20 and 2.23 Å; H at 1.78 Å; nearest metal Ga at 3.02 Å", "from_the_defect_Å": 1.78, "in_the_perfect_film": "O at 2.06, 2.11, 2.11, 2.14 and 2.18 Å; nearest metal In at 3.18 Å", "moved_from_there_Å": 0.29, "in_the_perfect_film_in_r²SCAN": {"C_Q_MHz": 109, "η": 0.78}, "C_Q_MHz": {"r²SCAN": -339, "LAK": -338, "HSE06": -355}, "η": {"r²SCAN": 0.47, "LAK": 0.46, "HSE06": 0.46}}, {"nucleus": "¹¹⁵In of atom 10", "is": "a metal with a share of the trapped electrons", "neighbours": "O at 2.07, 2.12 and 2.17 Å; nearest metal In at 2.77 Å", "from_the_defect_Å": 1.47, "in_the_perfect_film": "O at 2.02, 2.05, 2.07 and 2.08 Å; nearest metal Ga at 3.19 Å", "moved_from_there_Å": 0.6, "s_electrons_gained_in_r²SCAN": 0.14, "in_the_perfect_film_in_r²SCAN": {"C_Q_MHz": -115, "η": 0.93}, "C_Q_MHz": {"r²SCAN": -216, "LAK": -231, "HSE06": -232}, "η": {"r²SCAN": 0.29, "LAK": 0.28, "HSE06": 0.28}}, {"nucleus": "¹¹⁵In of atom 0", "is": "a metal with a share of the trapped electrons", "neighbours": "O at 2.13, 2.15, 2.18 and 2.20 Å; nearest metal In at 2.77 Å", "from_the_defect_Å": 2.04, "in_the_perfect_film": "O at 2.08, 2.11, 2.13, 2.15 and 2.18 Å; nearest metal In at 3.18 Å", "moved_from_there_Å": 0.09, "s_electrons_gained_in_r²SCAN": 0.1, "in_the_perfect_film_in_r²SCAN": {"C_Q_MHz": 251, "η": 0.53}, "C_Q_MHz": {"r²SCAN": 175, "LAK": 181, "HSE06": 185}, "η": {"r²SCAN": 0.31, "LAK": 0.36, "HSE06": 0.33}}], "other_atoms_within_4_Å": {"columns": "the atom (and its neighbours), its distance from the defect in Å, C_Q in MHz in the perfect film in r²SCAN, the same here in r²SCAN, LAK and HSE06, and η here in r²SCAN", "rows": ["Ga 56 (4 O and 1 H, was 4 O) 1.94 -17.3 -19.3 -19.3 -20.2 0.50", "O 81 (InGa2) 2.36 4.35 5.02 4.86 5.16 0.72", "O 116 (In2GaZn) 2.45 4.06 3.98 3.83 4.14 0.63", "O 146 (InGaZn) 2.63 5.13 5.57 5.11 5.81 0.48", "O 141 (In2Ga2) 2.70 4.58 4.32 4.04 4.48 0.51", "O 128 (In2Ga) 2.79 4.60 4.40 4.04 4.63 0.77", "O 78 (InGa2) 2.80 4.35 -4.46 -4.25 -4.57 0.97", "Ga 41 (4 O) 2.87 -15.7 -15.4 -15.6 -16.1 0.43", "O 165 (In2Zn) 2.91 4.80 5.14 4.78 5.34 0.80", "O 166 (Ga2Zn) 3.04 5.79 5.82 5.57 5.94 0.08", "Ga 58 (4 O) 3.09 14.9 -14.4 -14.2 -14.9 0.72", "O 142 (InGaZn) 3.14 2.98 3.28 3.01 3.44 0.33", "O 150 (InGa2) 3.21 5.78 5.91 5.56 6.09 0.33", "Zn 69 (4 O) 3.23 25.2 26.6 27.1 27.0 0.75", "O 72 (InGaZn) 3.25 5.86 5.64 5.28 5.84 0.54", "In 9 (6 O) 3.27 157 149 148 157 0.95", "O 156 (InGa2) 3.27 5.46 4.55 4.18 4.79 0.61", "O 102 (In3Zn) 3.34 -2.46 -2.29 -2.14 -2.47 0.42", "In 13 (6 O) 3.45 241 253 251 267 0.69", "O 101 (Ga2Zn) 3.78 4.59 4.47 4.14 4.64 0.76", "O 169 (InGa2) 3.88 -5.47 -5.58 -5.32 -5.74 0.84", "Ga 37 (4 O) 3.88 17.1 16.1 16.2 16.9 0.76", "Ga 42 (4 O) 3.89 -7.4 7.9 7.9 8.3 0.60"]}, "run_times": ["r²SCAN ground state, with core levels and field gradients, in VASP, 2 runs (174 atoms): 748 to 757 s each on 16 vCPUs (AMD EPYC).", "LAK ground state, with core levels and field gradients, in VASP (174 atoms): 1,498 s on 16 vCPUs (Intel Xeon).", "HSE06 ground state, with core levels and field gradients, in VASP (174 atoms): 3,402 s on 16 vCPUs (Intel Xeon)."]}